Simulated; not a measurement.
{"formula": "Pu2H3Cl", "space_group": "P-3m1", "property": "orbital make-up of the electronic states", "method": {"name": "r²SCAN, with Löwdin's projections of the states", "program": "our DFT code", "known_error": "In our tests on 61 crystals, our DFT code and VASP agreed within 0.05 eV on a centre and 1 point on a share nine times in ten, but another choice of orbitals often changes a share by 10 to 60% of itself, and typically moves a centre by 0.1 eV, or by 0.3 for an early metal's d and 0.7 for a metal's p."}, "notes": ["Our DFT code projects the states on free atoms' orbitals, made orthogonal by Löwdin's method, and our own script averages over energy, so counts and shares are approximate.", "A shell's centre is the mean energy of the middle 80% of its filled states, over all its element's atoms, and its marks are the means around their 10% and 90% points. Its count includes its share of the bonds, so a formally empty shell has one too.", "Energies are from the Fermi level, and states are counted down to −12 eV, or −17 for Pu 6d and Cl 3p. A shell may have gaps between its marks, so its centre is a mean and needn't be a level. Weight in a distant band can pull a mark far out, and the centre too.", "In reality the 5f states of Pu are much changed by spin–orbit coupling and by correlation, which are left out, so their figures are only a rough guide.", "Densities of states are of both spins, and are converged to about 5%, except beside narrow peaks and in dips. Those at the Fermi level are averaged over about 0.1 eV, so beside a steep edge they take in its tail.", "The rest of the states lies in shells that aren't named, such as most elements' outer s, or in no orbital, as between the atoms. Most metals' empty p shells aren't projected on, so their neighbours' counts and shares take in part of that weight.", "The d shell of Pu is wide enough to take in part of the neighbours' states, so its weight in the filled states and at the Fermi level can be too high.", "The remaining notes are on the crystal's structure and ground state.", "A partly filled 5f shell has several states in r²SCAN, and a calculation can end in one that is up to 0.1 eV per atom above the lowest, with another gap and another ranking of the magnetic orders. In our tests, r²SCAN's volumes for metals with moments on plutonium ran from 6% too small to 10% too large.", "The ground state's moments on plutonium are the spins alone, without the orbital moments that spin–orbit coupling brings. The real moments on plutonium, and their order, may be quite different, and in many such metals they vanish.", "DFT can miss strong correlation in the 5f bands of plutonium, so the real states at the Fermi level may be quite different.", "r²SCAN can give a metal moments that are too large, or that the real one lacks, and can choose the wrong order."], "caution": "Some of these results are doubtful; see the notes after them.", "values": {"filled_shells": {"Pu 6d": {"electrons_per_atom": 1.7, "centre_eV": -4.81, "lower_mark_eV": -7.4, "upper_mark_eV": -0.8}, "Pu 5f": {"electrons_per_atom": 5.7, "centre_eV": -0.86, "lower_mark_eV": -1.8, "upper_mark_eV": -0.2}, "H 1s": {"electrons_per_atom": 1.0, "centre_eV": -5.26, "lower_mark_eV": -6.7, "upper_mark_eV": -4.2}, "Cl 3p": {"electrons_per_atom": 5.2, "centre_eV": -7.01, "lower_mark_eV": -7.7, "upper_mark_eV": -6.0}}, "states_at_the_fermi_level_per_eV_per_atom": 0.57, "mean_states_per_eV_per_atom_in_ranges_from_the_fermi_level": {"−1.5 to 0 eV": 1.18, "−0.3 to 0 eV": 0.86, "0 to 0.3 eV": 0.22, "0 to 1.5 eV": 0.57}, "shares_at_the_fermi_level_percent": {"Pu 5f": 97, "Pu 6d": 2, "Cl 3p": 1, "the rest": 1}, "states_at_the_fermi_level_per_eV_per_atom_of_its_element": {"Pu 6d": 0.037, "Pu 5f": 1.66, "H 1s": 0.001, "Cl 3p": 0.022}}, "structure": {"cell": {"a": 3.914, "c": 6.68}, "sites": [["Pu", "2d", "1/3", "2/3", 0.199], ["H", "1a", 0, 0, 0], ["H", "2d", "1/3", "2/3", 0.8481], ["Cl", "1b", 0, 0, 0.5]], "relaxed_in": "r²SCAN", "starting_structure": "a calculated one from the Alexandria database"}, "ground_state": {"method": "r²SCAN", "program": "our DFT code", "energy_above_hull_meV_per_atom": 58, "magnetic_order": "antiferromagnetic"}, "notes_on_the_results": {"notes": ["Averaged over about 0.1 eV, the curve that gives the ranges' means has 0.964 at its own Fermi level, so the figures at the Fermi level depend much on how the states are smeared and sampled.", "Within 1.5 eV of the Fermi level the density of states, per eV and atom and averaged over about 0.1 eV, is highest (2.48) at −0.75 eV. It stays above half of that from −1.13 to −0.58 eV. Within 1.5 eV of the Fermi level it is lowest (0.17) at +0.65 eV."]}, "run_times": {"this_property": ["Our DFT code, r²SCAN single point with density of states (12 atoms, 363 k-points, 1,805-point k-mesh for the density of states, spin-polarised): 48 s on 16 vCPUs (Intel Xeon)."]}}